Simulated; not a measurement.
{"step": "Ir(EtCp)(cod)* + O* → Ir(cyclo[C(CH2CH2)CHCHCHCH])(cod)* + OH*", "abbreviations": {"EtCp": "ethylcyclopentadienyl, C7H9", "cod": "1,5-cyclooctadiene, C8H12"}, "face": "Ir(100)", "about": "Part of a network of reactions for the thermal atomic layer deposition of Ir on itself. The slab was cut from the crystal at rev-vdW-DF2's lattice (a = 3.859 Å), and is 7.7 Å thick, with its lowest 60% of atoms held. In rev-vdW-DF2 its surface energy is 22% above that of the lowest face that was tried, (111). In rev-vdW-DF2's tests of this slab with Cl, CO and an adatom, a finer k-mesh than the energies' moved an energy of adsorption by up to 0.009 eV (0.5%), a wider cell (where the site was the same) by 0.02 eV (0.9%), and more held layers by 0.06 eV (3.3%), where the percentages are of those energies' mean size. This face is as it was cut. A real clean Ir(100) takes on a denser, nearly hexagonal top layer, which many adsorbates undo, and which wasn't calculated.", "method": "Plane-wave PAW DFT in our DFT code. rev-vdW-DF2 made the structures and vibrations, from starts that learned potentials proposed, and r²SCAN+rVV10, optB88-vdW and RPBE are single points on those structures. optB88-vdW is close kin to rev-vdW-DF2, so their agreement shows little, and RPBE has no dispersion, so it binds large fragments too weakly. A star marks what is adsorbed. Each fragment is alone in its cell on a clean face, where a film that grows is crowded and rough. Energies are electronic, with no zero-point energy unless they say so. The slab is Ir125, with its lowest 75 atoms held, in a cell of 1.86 nm² by 30 Å, with a dipole correction. Its k-mesh is 2×2 shifted for structures and 3×3 shifted for energies, which are extrapolated from a Gaussian smearing of 0.2 eV. Each energy had a search for lower electronic states. rev-vdW-DF2's also tested for a magnet, and the other methods have spin only where it found one. Wavenumbers are with the slab held still, so by the reduced mass the stretch of a bond to one of its atoms is too low, by up to about half where that atom is much the lighter. Reactants and products are each at their lowest found, and apart, from runs that aren't among those timed here. For a metal complex that any cycle doses, a whole silane, H2, O2, O3 and N2O, that is only among the forms in which it lands from the gas. Atoms count as bonded within 1.22 times the sum of their covalent radii plus 0.1 Å, and hollows of different stacking aren't told apart.", "search": "The learned potential PET-MAD began 36 scans and 80 guesses with the bonds half made, and refined the lowest. Another learned potential climbed from 32 copies of the lowest tops. DFT tried 2 of the lowest paths, and a lower one may exist. Moves between sites and conformers are taken to be faster than the step. One calculator jumped between all these structures, which is the likely cause of any warning on its trajectory's energy.", "known_errors": ["Against 15 barriers of small molecules on Ru, Rh, Ir and NiAl, derived from measurements (three are those of functionals that match molecular beams, one of them RPBE), the mean absolute error was 0.41 eV (46% of the mean size) in rev-vdW-DF2, 0.50 (55%) in r²SCAN+rVV10, 0.35 (39%) in optB88-vdW and 0.16 (18%) in RPBE. On average rev-vdW-DF2 put the 7 from the gas 0.56 eV (77%) too low, the 5 splittings on the surface 0.29 eV (31%) too low and the 3 recombinations 0.28 eV (22%) too high. In rev-vdW-DF2, 29 differences between them of over 0.2 eV (0.87 on average) were 58% off, and 86% had the right sign. So rev-vdW-DF2 missed our pass mark (0.2 eV and 25%, with differences under 50% off and 85% right in sign). RPBE met it. Trends between faces are barely tested. No measured case had a halogen, a precursor or a large ligand, or was on Mo or a silicide.", "In all 26 whole reactions that were checked against tabulated enthalpies (of metal halides, carbonyls and RuO₄), all four methods put the way from the gaseous precursor to the film too far uphill, by a mean 1.6 to 1.9 eV a molecule (47% to 57% of the mean size). Their spread doesn't show this error, and how it's shared among the steps is unknown.", "A random 162 steps were searched again on PET-MAD alone, about three times as hard and from another seed. In rev-vdW-DF2 its top was over 0.1 eV lower (about 14% of a typical barrier) in 24, and that much higher in 11. Only 10 of the lower ones were converged saddles that lead to the products, and those were at most 0.5 eV lower.", "As a test of the program alone, VASP made r²SCAN+rVV10 single points on the same structures for 1099 steps of smaller fragments without spin. Its barriers differed from our DFT code's by a mean 0.004 eV (0.6% of their mean size), and by at most 0.03."], "outcome": "The top is a saddle that was converged on DFT's forces, with a negative curvature along its mode. DFT relaxations from its two sides gave the structures before and after it. Those could stop at 0.05 eV/Å, so either may be a shelf and no true minimum.", "top_above_the_reactants_eV": {"r²SCAN+rVV10": 0.84, "optB88-vdW": 1.11, "RPBE": 1.35}, "reaction_energy_eV": {"rev-vdW-DF2": -3.39, "r²SCAN+rVV10": -3.83, "optB88-vdW": -3.2, "RPBE": -1.98, "range": "1.85 eV, 60% of their mean size (0.63 eV without RPBE)", "signs": "agree"}, "rates": {"about": "By transition-state theory, at kT/h over the highest in free energy of the top and the two sides, with no tunnelling, diffusion or count of equivalent paths. Where two fragments meet, a constant is per site, and is to be multiplied by both coverages. The adsorbate's atoms vibrate harmonically on a rigid slab, with imaginary modes and those under 50 cm⁻¹ raised to that, which understates the entropy of what is loosely bound.", "°C": [200, 300, 400], "forward": {"rev-vdW-DF2_zero_point_change_to_the_top_eV": -0.18, "rev-vdW-DF2_prefactor_over_the_top_at_300_°C_per_s": "1.4e+12", "log10_rate_constant_per_s": {"rev-vdW-DF2": [4.1, 5.5, 6.6], "r²SCAN+rVV10": [5.0, 6.3, 7.2], "optB88-vdW": [2.2, 3.9, 5.2], "RPBE": [-0.4, 1.9, 3.4], "range": [5.4, 4.4, 3.8], "range_without_RPBE": [2.8, 2.4, 2.0]}}, "backward": {"rev-vdW-DF2_zero_point_change_to_the_top_eV": -0.19, "rev-vdW-DF2_prefactor_over_the_top_at_300_°C_per_s": "4.8e+13", "log10_rate_constant_per_s": {"rev-vdW-DF2": [-30.4, -22.6, -17.2], "r²SCAN+rVV10": [-34.1, -25.7, -19.8], "optB88-vdW": [-30.3, -22.6, -17.1], "RPBE": [-19.8, -13.9, -9.7], "range": [14.3, 11.8, 10.1], "range_without_RPBE": [3.8, 3.1, 2.7]}}}, "in_rev-vdW-DF2": {"apart": {"Ir(EtCp)(cod)*": "C to 1 Ir (×3)", "O*": "O to 2 Ir", "Ir(cyclo[C(CH2CH2)CHCHCHCH])(cod)*": "Ir to 4 Ir; C to 1 Ir (×5)", "OH*": "O to 2 Ir"}, "along_the_path": {"before": {"eV_against_the_top_on_the_structures_mesh": -0.9, "parting_C2–H4_Å": 1.11, "forming_H4–O38_Å": 2.82, "bonded": "C to 1 Ir (×5); O to 2 Ir"}, "top": {"eV_against_the_top_on_the_structures_mesh": 0.0, "parting_C2–H4_Å": 1.37, "forming_H4–O38_Å": 1.34, "bonded": "C to 1 Ir (×6); O to 2 Ir"}, "after": {"eV_against_the_top_on_the_structures_mesh": -1.11, "parting_C2–H4_Å": 3.13, "forming_H4–O38_Å": 0.98, "bonded": "C to 1 Ir (×5); H to 1 Ir; O to 2 Ir"}}, "at_the_top": {"bonds_to_the_slab_Å": {"C2–Ir(s)": [2.34], "C9–Ir(s)": [2.16], "C10–Ir(s)": [2.4], "C12–Ir(s)": [2.48], "C14–Ir(s)": [2.35], "C16–Ir(s)": [2.15], "O38–Ir(s)": [2.0, 2.01]}, "own_bonds_Å": {"C2–H4": 1.37, "C2–C6": 1.54, "C6–C9": 1.53, "Ir1–C10": 2.31, "C9–C10": 1.51, "Ir1–C12": 2.23, "C10–C12": 1.48, "Ir1–C14": 2.28, "C12–C14": 1.48, "C9–C16": 1.52, "C14–C16": 1.5, "Ir1–C18": 2.12, "Ir1–C20": 2.1, "C18–C20": 1.44, "C20–C22": 1.51, "C22–C25": 1.54, "Ir1–C28": 2.11, "C25–C28": 1.52, "Ir1–C30": 2.11, "C28–C30": 1.44, "C30–C32": 1.51, "C18–C35": 1.52, "C32–C35": 1.54}, "bader_charge_e": -0.55, "bader_charges_e": {"Ir1": 0.5, "C2": -0.28, "C6": 0.06, "C9": -0.08, "C10": -0.21, "C12": -0.18, "C14": -0.22, "C16": -0.12, "C18": -0.09, "C20": -0.06, "C22": 0.05, "C25": 0.05, "C28": -0.07, "C30": -0.09, "C32": 0.06, "C35": 0.05, "O38": -0.87}, "work_function_eV": {"clean": 5.81, "with_it": 4.27}, "d_band_centre_of_the_bonded_atoms_when_clean_eV": -2.03, "largest_move_of_a_slab_atom_Å": 0.13, "wavenumbers_cm-1": "1513i 26 34 49 53 68 77 99 135 158 164 177 197 247 253 276 285 311 317 321 347 374 395 403 407 425 446 482 497 521 531 555 574 583 674 676 683 731 751 759 773 776 796 815 821 840 851 861 873 883 893 903 921 930 957 963 977 983 988 993 996 1034 1058 1064 1070 1124 1142 1152 1165 1182 1189 1193 1212 1213 1216 1231 1247 1271 1280 1284 1287 1307 1311 1315 1344 1345 1391 1404 1419 1421 1430 1434 1442 1466 2848 2861 2906 2912 2953 2959 2961 2967 2968 2977 2984 2985 2991 2997 2999 3008 3014 3066 3071 3095", "structure_Å": "Ir1 0.00 0.00 4.19; C2 -4.03 -1.57 2.34; H3 -4.74 -2.08 3.01; H4 -3.76 -2.69 1.61; H5 -4.42 -0.54 2.23; C6 -2.61 -1.52 2.94; H7 -2.28 -2.55 3.14; H8 -2.66 -1.00 3.91; C9 -1.56 -0.84 2.06; C10 -0.12 -1.26 2.25; H11 0.18 -2.28 2.49; C12 0.78 -0.10 2.11; H13 1.86 -0.11 2.27; C14 -0.09 1.10 2.20; H15 0.24 2.12 2.42; C16 -1.52 0.69 2.04; H17 -2.27 1.21 2.66; C18 -0.26 1.41 5.76; H19 -0.94 2.20 5.42; C20 1.08 1.46 5.25; H21 1.33 2.30 4.58; C22 2.28 0.85 5.93; H23 3.12 0.87 5.22; H24 2.60 1.49 6.79; C25 2.03 -0.60 6.40; H26 2.98 -1.15 6.38; H27 1.67 -0.62 7.44; C28 1.02 -1.31 5.50; H29 1.43 -2.14 4.91; C30 -0.39 -1.34 5.78; H31 -0.93 -2.22 5.40; C32 -1.04 -0.67 6.97; H33 -0.84 -1.24 7.90; H34 -2.13 -0.72 6.81; C35 -0.61 0.80 7.11; H36 -1.42 1.38 7.57; H37 0.25 0.89 7.79; O38 -3.34 -3.96 1.45; Ir(s) -4.66 -1.43 0.09; Ir(s) -1.89 -1.39 0.00; Ir(s) 0.83 -1.49 0.07; Ir(s) 0.82 1.33 0.05; Ir(s) -1.94 1.29 0.03; Ir(s) -4.76 -4.22 0.06; Ir(s) -1.88 -4.17 0.10"}}, "notes": ["Ir(EtCp)(cod)* is taken as it lands from the gas, with no full bond from its Ir to the slab. A form with one may be much lower, and may be the one in which it lands on another face.", "Whatever has over nine atoms other than H is in a wider cell than the rest. Each energy is taken against its own cell's clean slab."], "doubts": ["Some of these results are doubtful; see the notes after them."], "notes_on_the_results": {"doubts": ["Ir(cyclo[C(CH2CH2)CHCHCHCH])(cod)* has a ring that lies on the slab, and holds its Ir by only one carbon, so it's well on the way to splitting."]}, "run_times": ["a search for a fragment's poses with the learned potential PET-MAD (162 atoms): 2,033 s on 16 vCPUs (AMD EPYC).", "a search for a step's saddles with the learned potential PET-MAD (163 atoms): 6,623 s on 16 vCPUs (AMD EPYC).", "rev-vdW-DF2 search for a saddle and its ends in our DFT code, with the learned potential PET-MAD choosing the steps, 2 runs (163 atoms): 2,836 to 13,937 s each on 16 vCPUs (AMD EPYC).", "rev-vdW-DF2 relaxation of a slab in our DFT code (125 atoms): 186 s on 16 vCPUs (Intel Xeon).", "a run of our DFT code that needed more memory, 2 runs (125 to 163 atoms): 231 to 263 s each on 16 vCPUs (AMD EPYC).", "rev-vdW-DF2 single point on a slab in our DFT code, with a search for lower electronic states, 2 runs (125 to 163 atoms): 939 to 959 s each on 32 vCPUs (AMD EPYC, Intel Xeon).", "r²SCAN+rVV10 single point on a slab in our DFT code, with a search for lower electronic states, 2 runs (125 to 163 atoms): 1,051 to 1,187 s each on 16 vCPUs (Intel Xeon).", "optB88-vdW single point on a slab in our DFT code, with a search for lower electronic states, 2 runs (125 to 163 atoms): 213 to 438 s each on 16 vCPUs (AMD EPYC, Intel Xeon).", "RPBE single point on a slab in our DFT code, with a search for lower electronic states, 2 runs (125 to 163 atoms): 152 to 317 s each on 16 vCPUs (AMD EPYC, Intel Xeon).", "rev-vdW-DF2 single point on a slab in our DFT code, with a search for lower electronic states (125 atoms): 294 s on 16 vCPUs (Intel Xeon).", "searches for saddles and their ends with a learned potential, and not DFT (163 atoms): 17 s on one shared H100.", "rev-vdW-DF2 force constants of an adsorbate by finite differences in our DFT code, 7 runs (163 atoms): 1,683 to 4,691 s each on 16 vCPUs (AMD EPYC, Intel Xeon)."]}